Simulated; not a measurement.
{"formula": "ZrNiAl5", "space_group": "P4/mmm", "property": "electric field gradients and quadrupole couplings", "method": {"name": "r²SCAN", "program": "our DFT code", "known_error": "In our tests on 74 crystals, 83 quadrupole couplings of various elements lay typically 10% from the measured ones, and within 25% four times in five, though small ones can be far off."}, "notes": ["The gradients are for atoms at rest. Vzz is the tensor's principal value of largest size. A coupling is the size of eQVzz/h, for the isotope's tabulated quadrupole moment Q (Stone, IAEA, INDC(NDS)-0833, 2021). A site's number counts its element's sites in the structure's order.", "The gradient at Ni is less sure than the known error says. In our repeats of gradients over 0.3 × 10²¹ V/m² that passed our other checks, our DFT code's and VASP's sizes differed by over a quarter at 17 of 48 sites of Ni and 12 of 44 of Ir, against 4% of all others."], "caution": "Some of these results are doubtful; see the notes after them.", "structure": {"cell": {"a": 4.108, "c": 6.677}, "sites": [["Zr", "1a", 0, 0, 0], ["Ni", "1b", 0, 0, 0.5], ["Al", "1c", 0.5, 0.5, 0], ["Al", "4i", 0, 0.5, 0.3036]], "relaxed_in": "r²SCAN", "starting_structure": "a calculated one from the Alexandria database"}, "values": {"sites": {"Zr": {"Vzz_1e21_V_per_m2": -2.62, "asymmetry": 0.0, "isotope": "91Zr", "quadrupole_coupling_size_MHz": 11.1, "highest_NQR_line_MHz": 3.34}, "Ni": {"Vzz_1e21_V_per_m2": 1.54, "asymmetry": 0.0, "isotope": "61Ni", "quadrupole_coupling_size_MHz": 6.04, "highest_NQR_line_MHz": 3.02}, "Al1": {"Vzz_1e21_V_per_m2": 1.75, "asymmetry": 0.0, "Vzz_axis": "along c", "isotope": "27Al", "quadrupole_coupling_size_MHz": 6.22, "highest_NQR_line_MHz": 1.87}, "Al2": {"Vzz_1e21_V_per_m2": 3.79, "asymmetry": 0.25, "Vzz_axis": "at right angles to c", "isotope": "27Al", "quadrupole_coupling_size_MHz": 13.4, "highest_NQR_line_MHz": 3.99}}}, "ground_state": {"method": "r²SCAN", "program": "our DFT code", "energy_above_hull_meV_per_atom": 21, "magnetic_order": "none"}, "notes_on_the_results": {"notes": ["By Löwdin's projections, Al1's p orbital along the axis of Vzz holds 0.69 electrons, and the two across it 0.77 each on average; Al2's p orbital along the axis of Vzz holds 0.60 electrons, and the two across it 0.82 each on average. These counts move charge from anions to cations, so they compare only between sites with like neighbours, and to about 0.03 electron. In our tests such counts followed large changes of a gradient, but not always those of about 10%.", "At Zr and Ni, a coarser mesh of k-points may change the gradient by up to a quarter, or by 0.04 × 10²¹ V/m² where it is small."]}, "run_times": {"this_property": ["Our DFT code, r²SCAN single point with electric field gradients (7 atoms, 3,468 k-points): 9 s on 16 vCPUs (AMD EPYC).", "Our DFT code, r²SCAN single point with electric field gradients (7 atoms, 1,620 k-points): 18 s on 4 vCPUs (AMD EPYC).", "Our DFT code, r²SCAN single point (7 atoms, 720 k-points): 9 s on 4 vCPUs (AMD EPYC).", "Together these used 4.2 vCPU-minutes."]}}